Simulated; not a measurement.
{"material": "P4₁32 Nb₃Al₂C(110) on P-3m1 SiTe₂(0001)", "family": "joints between two conductors", "design": {"substrate": "SiTe2", "film": "Nb3Al2C", "fit": 1}, "method": "One abrupt interface between two stoichiometric slabs in vacuum, at 0 K, with the film strained to the substrate. Indices are on the axes of each space group's standard setting. Each crystal was relaxed beforehand in r²SCAN+rVV10 in VASP. The learned potential PET-MAD ranked its faces and endings, and with D3 chose the arrangement, and but for magnetic metals and some other magnets set the film's thinning and inner displacements and each slab's far face, which DFT holds as they are. r²SCAN+rVV10 in our DFT code (PAW, 480 eV, dipole correction) relaxed up to 6 Å on each side of the interface, and the same atoms of each slab alone, for up to three pairs of endings. The values are those of the pair with the highest work of separation less the cost of its two cuts, which is the potential's less what the bare slabs gain in DFT.", "check_against_measurements": {"summary": "The works were compared with published values for 30 pairs. The 6 pairs of solid elements, whose values rest on estimated surface energies, were 0.27 J/m² off (root mean square), but the 24 of a metal on a carbide, nitride or boride, mostly measured as liquid drops and then raised by 28% (the median by which the solid metals' calculated surface energies exceed their liquids' measured surface tensions), were 1.3 J/m² too high on average, and their differences hardly beat predicting none (1.15 against 1.26 J/m²). The work functions of 41 faces, nearly all of elements, were 0.31 eV off, and 0.11 eV too low on average. Works between other compounds, and the distance, are unchecked. About a fifth of the library was added after this comparison: most of its magnets, ordered alloys and semimetals, every crystal of over 24 atoms, and those with Pr, Nd or a noble gas.", "properties": {"work of separation": {"bar": "missed, with an error in a change of 1.18 J/m², against a bar of 0.45 and 1.44 for predicting no change", "least_change_taken_as_resolved": "1.45 J/m²"}, "contact potential": {"bar": "missed, with an error in a change of 0.41 eV, against a bar of 0.30 and 0.82 for predicting no change", "least_change_taken_as_resolved": "0.45 eV"}}}, "warnings": ["Nothing tests how far the two crystals would react in time, or whether this interface could be grown. Other faces, endings or oxygen contents can give very different values."], "caution": "Some of these results are doubtful; see the notes after them.", "substrate": {"formula": "SiTe2", "space_group": "P-3m1", "lattice_lengths_A": [3.786, 3.786, 6.783], "face": "(0001)", "cells_in_the_ending": 1, "outer_planes_before_relaxing": "Te, Si at 1.6 Å", "on_the_relaxed_bare_face": "each element's outermost atom lies at a depth of 0.0 Å for Te and 1.6 Å for Si", "bare_work_function_eV": 5.04}, "film": {"formula": "Nb3Al2C", "space_group": "P4_132", "lattice_lengths_A": [7.081, 7.081, 7.081], "face": "(110)", "cells_in_the_ending": 1, "outer_planes_before_relaxing": "Nb₂Al₂, Nb₂Al₂ at 1.0 Å, Al₂C at 1.8 Å, Nb₂ at 2.2 Å", "on_the_relaxed_bare_face": "each element's outermost atom lies at a depth of 0.0 Å for Al, 0.2 Å for Nb and 1.8 Å for C", "note": "The lattice lengths are the unstrained crystal's, and the bare levels the strained film's.", "bare_work_function_eV": 3.95}, "fit": "2 cells of Nb₃Al₂C(110) on 11 of SiTe₂(0001), with [1-10] along [5-4-10], in 136.5 Å² and 210 atoms; the film is strained by +1.3% and −5.0% in the plane and +1.4% along its normal", "values": {"work_of_separation_J_per_m2": 2.08, "shortest_distance_across_A": 2.59, "contact_potential_eV": -1.08}, "standard_errors": {}, "definitions": {"work_of_separation_J_per_m2": "The energy to part the interface into two relaxed slabs, with the film still strained.", "shortest_distance_across_A": "The shortest distance between an atom of the substrate and one of the film.", "contact_potential_eV": "The film's work function less the substrate's, on the bare faces that join."}, "search": ["the learned potential PET-MAD, with D3's dispersion, relaxed 30 placings of 3 pairs of endings, and has a work of separation of 2.24 J/m² for this one", "SiTe₂ ends, before relaxing and in one cell of its face, in Te, Si at 1.6 Å", "Nb₃Al₂C ends, before relaxing and in one cell of its face, in Nb₂Al₂, Nb₂Al₂ at 1.0 Å, Al₂C at 1.8 Å, Nb₂ at 2.2 Å", "Nb₃Al₂C is chiral, and the search may have laid it in either hand"], "other_endings": ["in the same DFT with Nb₃Al₂C ending in Al₂C, Nb₂ at 0.4 Å, Nb at 0.8 Å, Nb₂C₂ at 1.3 Å, which ranks 0.33 J/m² behind: contact potential −0.81 eV and work of separation 1.72 J/m², with a bare work function of 4.23 eV for Nb₃Al₂C and Al–Te nearest across (its joined cell's furthest atom, of Al, moved 1.48 Å; less sure, for a rearranged joined cell and the start of a reaction or of mixing)", "in the same DFT with Nb₃Al₂C ending in Nb₂Al₂, Al₂C at 0.8 Å, Nb₂ at 1.3 Å, Nb at 1.7 Å, which ranks 0.43 J/m² behind: contact potential −0.95 eV and work of separation 1.59 J/m², with a bare work function of 4.09 eV for Nb₃Al₂C and Al–Te nearest across (its joined cell's furthest atom, of Te, moved 1.39 Å; less sure, for a rearranged joined cell and the start of a reaction or of mixing)"], "bonding": "shortest distance across 2.59 Å (Al–Te, the film's atom first); contacts within 1.17 times their covalent radii and 0.7 Å of both atoms' shortest: Al–Te 6.6 per nm² at 2.59–2.97 Å, Nb–Te 16.1 per nm² at 2.72–3.21 Å", "structure": {"cell_A": [[-1.893, 9.836, 0.0], [-13.251, -3.279, 0.0], [0.0, 0.0, 40.32]], "symbols": "Te Si Te Te Si Te Te Si Te Te Si Te Te Si Te Te Si Te Te Si Te Te Si Te Te Si Te Te Si Te Te Si Te Te Si Te Te Si Te Te Si Te Te Si Te Te Si Te Te Si Te Te Si Te Te Si Te Te Si Te Te Si Te Te Si Te Al Al C Nb Nb Nb Nb Nb C C Nb Nb Nb Al Al C Al Al Nb Nb Nb Nb Al Al Al Al C Nb Nb Nb Nb Nb C C Nb Nb Nb Al Al C Al Al Nb Nb Nb Nb Al Al Al Al C Nb Nb Nb Nb Nb C C Nb Nb Nb Al Al C Al Al Nb Nb Nb Nb Al Al Al Al C Nb Nb Nb Nb Nb C C Nb Nb Nb Al Al C Al Al Nb Nb Nb Nb Al Al Al Al C Nb Nb Nb Nb Nb C C Nb Nb Nb Al Al C Al Al Nb Nb Nb Nb Al Al Al Al C Nb Nb Nb Nb Nb C C Nb Nb Nb Al Al C Al Al Nb Nb Nb Nb Al Al", "substrate_atoms": 66, "positions_from_the_learned_potential_A": [[-9.44, 1.08, 6.94], [-11.34, -0.0, 8.55], [-11.34, 2.18, 10.18], [-9.48, 1.06, 13.66], [-11.32, 0.02, 15.21], [-11.25, 2.24, 17.0], [-11.34, 4.36, 6.94], [-13.23, 3.28, 8.55], [-13.23, 5.46, 10.18], [-11.34, 4.2, 13.33], [-13.2, 3.31, 15.03], [-13.44, 4.92, 18.0], [-5.66, 1.08, 6.94], [-7.55, -0.0, 8.55], [-7.56, 2.18, 10.18], [-5.64, 1.09, 13.56], [-7.52, 0.01, 15.06], [-7.54, 2.25, 16.86], [-7.55, 4.36, 6.94], [-9.44, 3.28, 8.55], [-9.45, 5.46, 10.18], [-7.56, 4.4, 13.51], [-9.4, 3.35, 15.13], [-9.79, 5.59, 16.8], [-9.44, 7.64, 6.94], [-11.34, 6.55, 8.55], [-9.45, -1.1, 10.18], [-9.46, 7.67, 13.36], [-11.15, 6.33, 14.67], [-9.48, -1.05, 17.34], [-1.87, 1.08, 6.94], [-3.76, -0.0, 8.55], [-3.77, 2.18, 10.18], [-1.78, 1.07, 13.45], [-3.67, 0.03, 14.99], [-3.87, 2.8, 17.99], [-3.77, 4.36, 6.94], [-5.66, 3.28, 8.55], [-5.66, 5.46, 10.18], [-3.78, 4.36, 13.49], [-5.78, 3.34, 15.07], [-5.93, 5.47, 16.94], [-5.66, 7.64, 6.94], [-7.55, 6.55, 8.55], [-5.66, -1.1, 10.18], [-5.68, 7.71, 13.46], [-7.57, 6.62, 14.94], [-5.79, -1.12, 17.25], [-11.34, -2.19, 6.94], [-15.12, 6.55, 8.55], [-13.23, -1.1, 10.18], [-11.31, -2.27, 13.77], [-1.95, 9.74, 15.07], [-13.6, -1.1, 17.81], [-13.23, 1.08, 6.94], [-1.87, 3.28, 8.55], [-1.88, 5.46, 10.18], [-13.26, 1.07, 13.67], [-1.96, 3.25, 15.03], [-1.97, 5.54, 17.14], [-1.87, 7.64, 6.94], [-3.76, 6.55, 8.55], [-3.77, 8.74, 10.18], [-1.86, 7.65, 13.45], [-3.76, 6.56, 14.9], [-3.65, 8.87, 17.85], [-11.26, 6.27, 33.34], [-12.65, -0.19, 33.34], [-2.02, 5.49, 33.38], [-1.89, 7.66, 32.91], [-2.14, 3.33, 32.91], [-1.07, 0.58, 32.67], [-10.34, 3.92, 32.15], [-13.57, 2.15, 32.14], [-14.28, 6.26, 32.29], [-9.63, -0.19, 32.3], [-11.01, -1.88, 31.8], [-11.03, 1.11, 31.27], [-12.88, 4.97, 31.27], [-13.38, -0.5, 30.92], [-10.52, 6.57, 30.92], [-11.96, 3.04, 30.96], [-2.14, 4.19, 30.19], [-1.89, 6.8, 30.19], [-8.97, -0.49, 30.09], [-14.93, 6.56, 30.09], [-12.9, 1.94, 29.23], [-11.0, 4.13, 29.23], [-11.58, -0.74, 29.09], [-12.32, 6.82, 29.1], [-10.28, 1.44, 28.38], [-13.63, 4.64, 28.37], [-1.07, 0.58, 28.41], [-0.92, 2.76, 28.0], [-3.11, 8.22, 28.0], [-2.01, 5.5, 27.61], [-9.44, -1.03, 27.12], [-12.57, -2.73, 27.12], [-13.35, 1.38, 27.14], [-10.55, 4.69, 27.13], [-11.95, 3.04, 26.68], [-11.98, 6.02, 26.23], [-11.92, 0.06, 26.24], [-14.33, 4.44, 25.87], [-9.57, 1.63, 25.88], [-11.01, -1.88, 25.82], [-3.09, 9.11, 25.15], [-0.93, 1.88, 25.14], [-9.92, 4.43, 25.01], [-13.98, 1.64, 25.01], [-13.86, 6.83, 24.17], [-10.05, -0.76, 24.2], [-12.55, 4.18, 24.01], [-11.36, 1.91, 24.03], [-11.24, 6.36, 23.35], [-12.68, -0.27, 23.34], [-2.01, 5.49, 23.34], [-1.86, 7.69, 22.92], [-2.17, 3.3, 22.93], [-1.07, 0.58, 22.55], [-10.43, 3.87, 22.03], [-13.5, 2.23, 22.05], [-14.3, 6.3, 22.04], [-9.6, -0.23, 22.11], [-11.01, -1.86, 21.61], [-11.04, 1.11, 21.21], [-12.87, 4.97, 21.1], [-13.37, -0.5, 20.87], [-10.48, 6.52, 20.9], [-11.94, 3.02, 20.6], [-2.12, 4.18, 20.2], [-1.9, 6.79, 20.2], [-8.88, -0.38, 20.09], [-14.95, 6.5, 19.95], [-13.05, 1.96, 19.08], [-10.89, 4.18, 19.04], [-11.43, -0.38, 19.05], [-12.16, 6.96, 19.11], [-4.63, 7.91, 33.34], [-6.03, 1.45, 33.34], [-8.64, 3.86, 33.38], [-8.52, 6.02, 32.91], [-8.77, 1.69, 32.91], [-7.7, -1.06, 32.67], [-3.71, 5.56, 32.15], [-6.95, 3.79, 32.14], [-7.66, 7.9, 32.29], [-3.01, 1.45, 32.3], [-4.38, -0.25, 31.8], [-4.4, 2.74, 31.27], [-6.25, 6.61, 31.27], [-6.76, 1.14, 30.92], [-3.9, 8.21, 30.92], [-5.33, 4.68, 30.96], [-8.76, 2.55, 30.19], [-8.52, 5.16, 30.19], [-2.35, 1.15, 30.09], [-8.31, 8.2, 30.09], [-6.28, 3.58, 29.23], [-4.38, 5.77, 29.23], [-4.96, 0.9, 29.09], [-5.69, 8.46, 29.1], [-3.65, 3.08, 28.38], [-7.0, 6.28, 28.37], [-7.69, -1.06, 28.41], [-7.54, 1.13, 28.0], [-9.74, 6.58, 28.0], [-8.64, 3.86, 27.61], [-2.82, 0.61, 27.12], [-5.94, -1.09, 27.12], [-6.73, 3.02, 27.14], [-3.93, 6.33, 27.13], [-5.33, 4.68, 26.68], [-5.35, 7.66, 26.23], [-5.3, 1.7, 26.24], [-7.7, 6.08, 25.87], [-2.95, 3.27, 25.88], [-4.38, -0.24, 25.82], [-9.71, 7.47, 25.15], [-7.56, 0.24, 25.14], [-3.3, 6.07, 25.01], [-7.36, 3.28, 25.01], [-7.23, 8.47, 24.18], [-3.42, 0.88, 24.17], [-5.92, 5.81, 24.02], [-4.73, 3.53, 24.02], [-4.6, 7.99, 23.34], [-6.04, 1.36, 23.33], [-8.64, 3.86, 23.32], [-8.5, 6.04, 22.94], [-8.78, 1.68, 22.95], [-7.69, -1.06, 22.61], [-3.78, 5.49, 22.05], [-6.86, 3.85, 22.03], [-7.68, 7.94, 22.09], [-2.99, 1.41, 22.04], [-4.37, -0.26, 21.6], [-4.4, 2.74, 21.09], [-6.24, 6.59, 21.2], [-6.79, 1.21, 20.88], [-3.91, 8.21, 20.87], [-5.32, 4.69, 20.62], [-8.82, 2.55, 20.12], [-8.49, 5.16, 20.11], [-2.32, 1.21, 19.95], [-8.39, 8.1, 20.07], [-6.44, 3.61, 19.07], [-4.21, 5.68, 19.08], [-5.11, 0.72, 19.09], [-5.82, 8.05, 19.03]], "relaxed_positions_A": [[-9.44, 1.08, 6.94], [-11.34, -0.0, 8.55], [-11.34, 2.18, 10.18], [-9.45, 1.15, 13.65], [-11.37, 0.0, 15.02], [-11.29, 2.22, 16.99], [-11.34, 4.36, 6.94], [-13.23, 3.28, 8.55], [-13.23, 5.46, 10.18], [-11.36, 4.35, 13.49], [-13.22, 3.33, 15.06], [-13.46, 4.93, 18.07], [-5.66, 1.08, 6.94], [-7.55, -0.0, 8.55], [-7.56, 2.18, 10.18], [-5.63, 1.09, 13.58], [-7.53, 0.06, 15.08], [-7.58, 2.24, 16.92], [-7.55, 4.36, 6.94], [-9.44, 3.28, 8.55], [-9.45, 5.46, 10.18], [-7.56, 4.41, 13.56], [-9.43, 3.42, 15.18], [-9.65, 5.48, 16.99], [-9.44, 7.64, 6.94], [-11.34, 6.55, 8.55], [-9.45, -1.1, 10.18], [-9.51, 7.68, 13.52], [-11.33, 6.5, 14.98], [-9.53, -1.09, 17.32], [-1.87, 1.08, 6.94], [-3.76, -0.0, 8.55], [-3.77, 2.18, 10.18], [-1.82, 1.14, 13.52], [-3.67, 0.09, 15.09], [-3.89, 2.75, 18.04], [-3.77, 4.36, 6.94], [-5.66, 3.28, 8.55], [-5.66, 5.46, 10.18], [-3.77, 4.37, 13.49], [-5.75, 3.3, 15.09], [-5.87, 5.48, 16.97], [-5.66, 7.64, 6.94], [-7.55, 6.55, 8.55], [-5.66, -1.1, 10.18], [-5.63, 7.76, 13.56], [-7.58, 6.64, 14.97], [-5.87, -1.13, 17.3], [-11.34, -2.19, 6.94], [-15.12, 6.55, 8.55], [-13.23, -1.1, 10.18], [-11.34, -2.16, 13.48], [-1.84, 9.87, 14.99], [-13.6, -1.07, 17.9], [-13.23, 1.08, 6.94], [-1.87, 3.28, 8.55], [-1.88, 5.46, 10.18], [-13.28, 1.14, 13.59], [-1.93, 3.33, 15.06], [-1.99, 5.58, 17.32], [-1.87, 7.64, 6.94], [-3.76, 6.55, 8.55], [-3.77, 8.74, 10.18], [-1.87, 7.69, 13.49], [-3.74, 6.53, 14.93], [-3.76, 9.0, 17.9], [-11.25, 6.25, 33.41], [-12.64, -0.2, 33.41], [-2.01, 5.48, 33.45], [-1.88, 7.64, 32.98], [-2.13, 3.31, 32.98], [-1.06, 0.56, 32.74], [-10.33, 3.91, 32.22], [-13.56, 2.14, 32.21], [-14.28, 6.25, 32.36], [-9.63, -0.2, 32.36], [-11.0, -1.9, 31.87], [-11.02, 1.09, 31.34], [-12.87, 4.96, 31.34], [-13.37, -0.51, 30.99], [-10.51, 6.56, 30.99], [-11.95, 3.02, 31.03], [-2.13, 4.18, 30.26], [-1.88, 6.79, 30.26], [-8.96, -0.51, 30.16], [-14.92, 6.55, 30.16], [-12.89, 1.93, 29.3], [-10.99, 4.12, 29.3], [-11.58, -0.75, 29.16], [-12.31, 6.8, 29.17], [-10.27, 1.42, 28.44], [-13.62, 4.63, 28.44], [-1.06, 0.56, 28.48], [-0.91, 2.75, 28.07], [-3.1, 8.21, 28.07], [-2.01, 5.48, 27.68], [-9.43, -1.05, 27.19], [-12.56, -2.74, 27.19], [-13.34, 1.37, 27.21], [-10.54, 4.68, 27.2], [-11.94, 3.02, 26.75], [-11.97, 6.01, 26.3], [-11.91, 0.04, 26.3], [-14.32, 4.43, 25.94], [-9.56, 1.61, 25.95], [-11.0, -1.9, 25.89], [-3.08, 9.1, 25.21], [-0.92, 1.87, 25.21], [-9.91, 4.42, 25.08], [-13.97, 1.63, 25.08], [-13.85, 6.81, 24.23], [-10.05, -0.76, 24.24], [-12.54, 4.17, 24.07], [-11.35, 1.89, 24.09], [-11.23, 6.34, 23.4], [-12.66, -0.29, 23.39], [-2.0, 5.48, 23.42], [-1.86, 7.69, 22.96], [-2.15, 3.27, 22.98], [-1.06, 0.56, 22.56], [-10.39, 3.85, 22.09], [-13.52, 2.2, 22.1], [-14.28, 6.28, 22.07], [-9.58, -0.24, 22.14], [-10.97, -1.88, 21.64], [-11.02, 1.1, 21.26], [-12.85, 4.97, 21.16], [-13.33, -0.5, 20.91], [-10.47, 6.53, 20.96], [-11.95, 3.0, 20.7], [-2.1, 4.17, 20.27], [-1.89, 6.77, 20.23], [-8.87, -0.44, 20.12], [-14.95, 6.49, 19.99], [-12.97, 1.93, 19.13], [-10.9, 4.1, 19.11], [-11.4, -0.4, 19.08], [-12.12, 6.92, 19.14], [-4.62, 7.89, 33.41], [-6.02, 1.44, 33.41], [-8.63, 3.84, 33.45], [-8.51, 6.0, 32.98], [-8.76, 1.67, 32.98], [-7.69, -1.07, 32.74], [-3.71, 5.54, 32.22], [-6.94, 3.78, 32.21], [-7.65, 7.89, 32.36], [-3.0, 1.44, 32.36], [-4.37, -0.26, 31.87], [-4.39, 2.73, 31.34], [-6.24, 6.6, 31.34], [-6.75, 1.13, 30.99], [-3.89, 8.2, 30.99], [-5.32, 4.66, 31.03], [-8.75, 2.54, 30.26], [-8.51, 5.15, 30.26], [-2.34, 1.13, 30.16], [-8.3, 8.19, 30.16], [-6.27, 3.57, 29.3], [-4.37, 5.76, 29.3], [-4.95, 0.89, 29.16], [-5.68, 8.44, 29.17], [-3.64, 3.06, 28.44], [-6.99, 6.26, 28.44], [-7.68, -1.08, 28.48], [-7.53, 1.11, 28.07], [-9.73, 6.57, 28.07], [-8.63, 3.84, 27.68], [-2.81, 0.59, 27.19], [-5.93, -1.1, 27.19], [-6.72, 3.01, 27.21], [-3.92, 6.32, 27.2], [-5.32, 4.66, 26.75], [-5.35, 7.65, 26.3], [-5.29, 1.68, 26.3], [-7.69, 6.07, 25.94], [-2.94, 3.25, 25.95], [-4.37, -0.26, 25.89], [-9.7, 7.46, 25.21], [-7.55, 0.23, 25.21], [-3.29, 6.05, 25.08], [-7.35, 3.27, 25.08], [-7.2, 8.44, 24.24], [-3.41, 0.87, 24.23], [-5.9, 5.8, 24.08], [-4.73, 3.51, 24.07], [-4.58, 7.98, 23.36], [-6.02, 1.34, 23.39], [-8.64, 3.84, 23.4], [-8.49, 6.03, 23.0], [-8.76, 1.65, 23.0], [-7.67, -1.07, 22.66], [-3.74, 5.49, 22.11], [-6.89, 3.81, 22.09], [-7.67, 7.93, 22.13], [-2.98, 1.41, 22.08], [-4.38, -0.26, 21.65], [-4.41, 2.72, 21.14], [-6.24, 6.57, 21.24], [-6.77, 1.16, 20.93], [-3.95, 8.19, 20.83], [-5.34, 4.66, 20.73], [-8.79, 2.5, 20.18], [-8.5, 5.16, 20.17], [-2.29, 1.24, 20.01], [-8.36, 8.1, 20.09], [-6.41, 3.57, 19.13], [-4.23, 5.55, 19.14], [-5.05, 0.66, 19.14], [-5.87, 7.76, 18.87]], "largest_force_eV_per_A": 0.078}, "notes_on_the_results": {"warnings": ["The joined cell has rearranged, moving an atom of Te in SiTe₂ by 1.5 Å, and another search could end elsewhere.", "The crystals have begun to react or mix, and the values include that. These atoms have lost at least half of their shortest bonds to their own crystal, and are bonded to the other: 4 Te of SiTe₂ (from Si to Al)."]}, "run_times": ["structure search with the learned potential PET-MAD and D3 (210 atoms): 711 s on 16 vCPUs (AMD EPYC).", "r²SCAN+rVV10 relaxation of a slab in our DFT code, 7 runs (66 to 210 atoms): 49 to 1,033 s each on 16 vCPUs (AMD EPYC).", "r²SCAN+rVV10 single point of a slab in our DFT code, 3 runs (210 atoms): 401 to 570 s each on 60 vCPUs (Intel Xeon).", "r²SCAN+rVV10 single point of a slab in our DFT code, 4 runs (66 to 144 atoms): 163 to 225 s each on 16 vCPUs (AMD EPYC, Intel Xeon)."]}